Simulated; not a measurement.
{"material": "amorphous Hf₀.₈Be₀.₂O₁.₁N₀.₄₇ on Si", "family": "amorphous insulators on silicon, germanium and other cubic channels", "design": {"channel": "Si", "host": "Hf", "guest": "Be", "share": 0.2, "nitrogen": 0.3}, "what": "one periodic stack of amorphous Hf₀.₈Be₀.₂O₁.₁N₀.₄₇ and Si(001), with two interfaces", "formula": "Be9Hf37N26O60Si88", "method": "A stack is periodic, with two abrupt interfaces on Si(001), and has no native oxide, interlayer, hydrogen or fixed charge. The insulator has just enough extra anions to take the electrons of the faces' cut bonds. The insulator was melted and quenched between the faces by the learned potential PET-MAD, with every mass set to 25 u, under restraints that keep the channel whole, its back bonds free of anions, the anions apart and the film unpolarised. Then r²SCAN relaxed it for up to about eight steps at one k-point, with the channel's inner planes held, and lined up the two sides by the potentials at their atoms. The insulator's edges are medians over 6 cells of the glass alone, which PET-MAD quenched and r²SCAN relaxed. They are from PBE0 with 1/ε∞ of exact exchange, in one snapshot of PET-MAD's zero-point and 300 K vibrations. The channel's edges are HSE06's at r²SCAN's lattice, with the valence edge raised as spin–orbit coupling raises r²SCAN's. The code is our DFT code, but for the channel's lattice and spin–orbit shift and the glass's ε∞, which are VASP's.", "check_against_measurements": {"summary": "This method failed its check, against internal photoemission from one group on 12 channels and photoemission from seven groups on silicon. Between channels, a change in the insulator's conduction edge over the channel's valence edge was 0.68 eV off (root mean square), where 0.5 was allowed and predicting no change gives 0.70. A change of insulator was 0.69 eV off for electrons, against 0.64, and 0.87 for holes, against 0.92. Without silica, both were about twice as far off as predicting no change. Against internal photoemission, the conduction edges of insulators other than silica lay 0.5 eV too low on silicon, on average, and 0.5 eV too high on germanium. Barriers for holes were 0.7 eV too high on average, and Al₂O₃'s and HfO₂'s on silicon 0.9 to 2.3 eV too high. Nine of the alloy channels weren't compared, SiGe among them. The channel's gap, which the barrier for electrons subtracts, is unchecked, as are the density, the permittivity and the bonds.", "properties": {}}, "caveats": ["The potential feels no long-range field, and it sets where the ions near the interface end up, and so the interface's dipole. Melting eight pairs again in r²SCAN moved their mean barriers by up to 0.7 eV, and the standard errors leave that out.", "A stack has a gap if r²SCAN gives it over 0.3 eV at its one k-point. The others are averaged in, and the mean is unsound if they are the majority.", "By our own rule, a cell is partly crystallised if its cations' strongest Bragg peak is over half a perfect crystal's. Glassy ones have 0.15 to 0.4 of it, and some lie between.", "The hybrid's gaps of these glasses can miss those of real films by about 2 eV either way. Silica's is 9.9 eV against a measured 8.9 (Afanas'ev and Stesmans, 2000)."], "against_photoemission": "This very pair wasn't compared. In the check's HfO₂ on Si, the insulator's conduction edge over the channel's valence edge is 0.65 eV below the median of 3 series of measurements (whose values span 0.1 eV), and the barrier for holes is 1.12 eV above the median of 6 series of measurements (whose values span 0.6 eV). In the check's Hf₀.₉Si₀.₁O₂ on Si, the insulator's conduction edge over the channel's valence edge is 0.25 eV below one group's measured value, and the barrier for holes is 0.63 eV above one group's measured value. Nitrogen moves the valence edge, and this design may miss by another amount.", "this_stack": {"electron_barrier_ev": 0.868, "hole_barrier_ev": 2.311, "r2scan_gap_at_one_k_point_ev": 1.259}, "mean_of_all_stacks": {"electron_barrier_ev": 1.17, "hole_barrier_ev": 2.009, "percent_with_a_gap": 80.0}, "partly_crystallised": false, "strongest_bragg_peak_of_the_cations": 0.186, "mean_atom_of_the_channel_faces": {"bonds_to_insulator_anions": 2.0, "bonds_to_insulator_cations": 0.0, "bonds_along_the_face": 0.0, "share_with_under_four_bonds": 0.0}, "largest_force_left_ev_angstrom": 0.126, "quench_ps": 13.8, "structure_from_learned_potential": {"lattice_angstrom": [[10.88, 0.0, 0.0], [0.0, 10.88, 0.0], [0.0, 0.0, 29.616]], "sites_fractional": [["Si", 0.9836, 0.9766, 0.4543], ["Si", 0.2756, 0.2635, 0.4633], ["Si", 0.0245, 0.5121, 0.4573], ["Si", 0.2378, 0.7108, 0.459], ["Si", 0.5248, 0.0163, 0.4649], ["Si", 0.7372, 0.2159, 0.4589], ["Si", 0.4738, 0.4751, 0.4591], ["Si", 0.781, 0.7794, 0.4556], ["Si", 0.1296, 0.365, 0.4149], ["Si", 0.3813, 0.1212, 0.4172], ["Si", 0.135, 0.8674, 0.4157], ["Si", 0.3751, 0.6131, 0.4101], ["Si", 0.6283, 0.3704, 0.4174], ["Si", 0.8721, 0.1148, 0.4098], ["Si", 0.6267, 0.8794, 0.4138], ["Si", 0.8785, 0.6223, 0.4141], ["Si", 0.0001, 0.2471, 0.3681], ["Si", 0.2529, 0.0005, 0.3697], ["Si", 0.0028, 0.7499, 0.3681], ["Si", 0.246, 0.4931, 0.366], ["Si", 0.5011, 0.2495, 0.3692], ["Si", 0.7446, 0.998, 0.3647], ["Si", 0.5013, 0.7487, 0.3685], ["Si", 0.7481, 0.4987, 0.3693], ["Si", 0.125, 0.125, 0.3214], ["Si", 0.375, 0.375, 0.3214], ["Si", 0.125, 0.625, 0.3214], ["Si", 0.375, 0.875, 0.3214], ["Si", 0.625, 0.125, 0.3214], ["Si", 0.875, 0.375, 0.3214], ["Si", 0.625, 0.625, 0.3214], ["Si", 0.875, 0.875, 0.3214], ["Si", 0.0, 0.0, 0.2755], ["Si", 0.25, 0.25, 0.2755], ["Si", 0.0, 0.5, 0.2755], ["Si", 0.25, 0.75, 0.2755], ["Si", 0.5, 0.0, 0.2755], ["Si", 0.75, 0.25, 0.2755], ["Si", 0.5, 0.5, 0.2755], ["Si", 0.75, 0.75, 0.2755], ["Si", 0.125, 0.375, 0.2296], ["Si", 0.375, 0.125, 0.2296], ["Si", 0.125, 0.875, 0.2296], ["Si", 0.375, 0.625, 0.2296], ["Si", 0.625, 0.375, 0.2296], ["Si", 0.875, 0.125, 0.2296], ["Si", 0.625, 0.875, 0.2296], ["Si", 0.875, 0.625, 0.2296], ["Si", 0.0, 0.25, 0.1837], ["Si", 0.25, 0.0, 0.1837], ["Si", 0.0, 0.75, 0.1837], ["Si", 0.25, 0.5, 0.1837], ["Si", 0.5, 0.25, 0.1837], ["Si", 0.75, 0.0, 0.1837], ["Si", 0.5, 0.75, 0.1837], ["Si", 0.75, 0.5, 0.1837], ["Si", 0.125, 0.125, 0.1378], ["Si", 0.375, 0.375, 0.1378], ["Si", 0.125, 0.625, 0.1378], ["Si", 0.375, 0.875, 0.1378], ["Si", 0.625, 0.125, 0.1378], ["Si", 0.875, 0.375, 0.1378], ["Si", 0.625, 0.625, 0.1378], ["Si", 0.875, 0.875, 0.1378], ["Si", 0.0004, 0.0027, 0.0906], ["Si", 0.2481, 0.246, 0.0906], ["Si", 0.9998, 0.5056, 0.0929], ["Si", 0.2505, 0.7469, 0.0912], ["Si", 0.4993, 0.9994, 0.0883], ["Si", 0.7512, 0.2494, 0.0926], ["Si", 0.5005, 0.5023, 0.0922], ["Si", 0.7389, 0.7619, 0.09], ["Si", 0.1262, 0.382, 0.0476], ["Si", 0.3657, 0.1151, 0.0415], ["Si", 0.1155, 0.8634, 0.0461], ["Si", 0.3842, 0.6305, 0.0445], ["Si", 0.6241, 0.3727, 0.0482], ["Si", 0.879, 0.1358, 0.0449], ["Si", 0.6228, 0.8868, 0.0353], ["Si", 0.8714, 0.6353, 0.0503], ["Si", 0.9774, 0.2908, 0.001], ["Si", 0.2581, 0.9532, 0.9986], ["Si", 0.9593, 0.7755, 0.9977], ["Si", 0.2779, 0.4813, 0.004], ["Si", 0.4808, 0.267, 0.0034], ["Si", 0.7761, 0.0115, 0.9919], ["Si", 0.4834, 0.7595, 0.9892], ["Si", 0.7638, 0.4948, 0.0079], ["N", 0.7932, 0.4501, 0.8899], ["O", 0.7303, 0.7359, 0.869], ["Be", 0.4953, 0.5881, 0.7865], ["O", 0.3573, 0.6663, 0.7844], ["Hf", 0.6824, 0.1441, 0.5528], ["Hf", 0.4224, 0.1563, 0.8988], ["O", 0.698, 0.979, 0.6833], ["O", 0.8703, 0.8945, 0.9865], ["N", 0.328, 0.5977, 0.6813], ["O", 0.1236, 0.6526, 0.6243], ["Hf", 0.4158, 0.4362, 0.6503], ["Hf", 0.0592, 0.8351, 0.899], ["N", 0.3108, 0.3504, 0.7056], ["Hf", 0.1169, 0.1164, 0.9135], ["Hf", 0.9334, 0.3708, 0.8514], ["O", 0.8823, 0.5243, 0.8073], ["Hf", 0.7241, 0.6292, 0.5953], ["Hf", 0.693, 0.2915, 0.9154], ["O", 0.0998, 0.2458, 0.859], ["Hf", 0.2018, 0.3901, 0.9042], ["N", 0.0451, 0.482, 0.8878], ["Hf", 0.9504, 0.1828, 0.63], ["Hf", 0.3694, 0.3105, 0.5538], ["N", 0.3797, 0.1712, 0.7916], ["Hf", 0.4379, 0.9794, 0.7723], ["Hf", 0.6689, 0.8675, 0.8301], ["N", 0.7436, 0.5139, 0.543], ["N", 0.6426, 0.1086, 0.483], ["O", 0.1407, 0.4173, 0.7701], ["Hf", 0.4822, 0.9104, 0.5753], ["Hf", 0.1036, 0.0962, 0.5512], ["O", 0.8172, 0.3595, 0.7025], ["O", 0.8544, 0.5129, 0.6261], ["N", 0.9826, 0.9996, 0.8947], ["O", 0.4743, 0.0, 0.9206], ["O", 0.4493, 0.0946, 0.7083], ["O", 0.6092, 0.0327, 0.7859], ["Hf", 0.7158, 0.1636, 0.8149], ["Be", 0.9289, 0.1867, 0.7666], ["O", 0.556, 0.5687, 0.8352], ["O", 0.2482, 0.0247, 0.5898], ["O", 0.7398, 0.7431, 0.6566], ["Be", 0.7992, 0.0371, 0.7137], ["N", 0.7796, 0.2544, 0.6049], ["Hf", 0.2231, 0.786, 0.8069], ["O", 0.618, 0.5881, 0.7496], ["O", 0.2393, 0.2056, 0.516], ["O", 0.4663, 0.9734, 0.6392], ["O", 0.182, 0.9719, 0.9511], ["O", 0.359, 0.8498, 0.9804], ["N", 0.1318, 0.1563, 0.668], ["N", 0.5102, 0.8459, 0.718], ["O", 0.7279, 0.5822, 0.9634], ["O", 0.4595, 0.96, 0.5109], ["O", 0.6246, 0.3239, 0.7792], ["Hf", 0.821, 0.9055, 0.629], ["Hf", 0.6371, 0.6004, 0.9009], ["Be", 0.1947, 0.571, 0.6566], ["O", 0.5275, 0.2267, 0.5597], ["Hf", 0.6799, 0.7439, 0.7218], ["O", 0.8954, 0.8666, 0.4832], ["Hf", 0.3128, 0.0966, 0.6503], ["O", 0.7776, 0.8059, 0.7762], ["Be", 0.6633, 0.5961, 0.5098], ["N", 0.9916, 0.7146, 0.946], ["O", 0.3878, 0.3814, 0.9962], ["N", 0.5823, 0.2235, 0.8637], ["O", 0.1206, 0.6757, 0.7618], ["N", 0.2261, 0.9093, 0.674], ["O", 0.0405, 0.2417, 0.9543], ["Hf", 0.9391, 0.6824, 0.7843], ["O", 0.3064, 0.7189, 0.5076], ["O", 0.032, 0.0715, 0.4919], ["Hf", 0.1548, 0.8332, 0.6103], ["O", 0.1199, 0.6225, 0.4695], ["O", 0.2777, 0.2325, 0.9315], ["N", 0.2301, 0.954, 0.7769], ["O", 0.0716, 0.8758, 0.5518], ["N", 0.3771, 0.3719, 0.4843], ["Be", 0.5487, 0.9808, 0.6862], ["O", 0.238, 0.7992, 0.8766], ["Hf", 0.132, 0.3164, 0.7142], ["N", 0.8343, 0.7797, 0.5732], ["Hf", 0.2691, 0.5327, 0.7477], ["O", 0.7666, 0.09, 0.9441], ["N", 0.0725, 0.1644, 0.7568], ["O", 0.5374, 0.2246, 0.9545], ["Hf", 0.4579, 0.2732, 0.741], ["N", 0.0308, 0.2563, 0.5767], ["O", 0.5578, 0.4296, 0.9063], ["Be", 0.9402, 0.8331, 0.5393], ["O", 0.2289, 0.5111, 0.9537], ["N", 0.3469, 0.7772, 0.6011], ["O", 0.9416, 0.0309, 0.5945], ["O", 0.2662, 0.0654, 0.8699], ["O", 0.4263, 0.4503, 0.7749], ["N", 0.3612, 0.4792, 0.5842], ["Hf", 0.7693, 0.4542, 0.7575], ["N", 0.8732, 0.3996, 0.9821], ["Hf", 0.4122, 0.8459, 0.8968], ["Hf", 0.7103, 0.3773, 0.6493], ["Hf", 0.2074, 0.1309, 0.809], ["O", 0.5728, 0.7376, 0.569], ["O", 0.5248, 0.5647, 0.5012], ["O", 0.6995, 0.7381, 0.4995], ["Hf", 0.0926, 0.0156, 0.7115], ["O", 0.0347, 0.7818, 0.8332], ["O", 0.9182, 0.0326, 0.6832], ["O", 0.9805, 0.8142, 0.6523], ["O", 0.9837, 0.4516, 0.5047], ["Hf", 0.4044, 0.6406, 0.5552], ["N", 0.6702, 0.9641, 0.5749], ["O", 0.0919, 0.4903, 0.6818], ["O", 0.8018, 0.2556, 0.5094], ["O", 0.5932, 0.5195, 0.6326], ["N", 0.8617, 0.6187, 0.7245], ["O", 0.3339, 0.3837, 0.86], ["Hf", 0.5033, 0.3906, 0.8398], ["O", 0.5549, 0.3266, 0.681], ["O", 0.3555, 0.2577, 0.6215], ["N", 0.4731, 0.8655, 0.8313], ["O", 0.823, 0.0958, 0.7592], ["O", 0.8625, 0.2988, 0.7903], ["N", 0.5111, 0.7178, 0.9338], ["Be", 0.7061, 0.8272, 0.5477], ["Hf", 0.9571, 0.627, 0.6649], ["Hf", 0.3728, 0.7897, 0.6726], ["O", 0.8329, 0.2142, 0.8734], ["Hf", 0.92, 0.5366, 0.9331], ["O", 0.7516, 0.0094, 0.8559], ["Hf", 0.878, 0.3822, 0.5512], ["Be", 0.8426, 0.0613, 0.8954]]}, "structure_after_r2scan": {"lattice_angstrom": [[10.88, 0.0, 0.0], [0.0, 10.88, 0.0], [0.0, 0.0, 29.616]], "sites_fractional": [["Si", 0.9816, 0.9771, 0.4543], ["Si", 0.2757, 0.2656, 0.4632], ["Si", 0.0235, 0.5139, 0.4568], ["Si", 0.2355, 0.7111, 0.4587], ["Si", 0.5238, 0.0174, 0.4643], ["Si", 0.7355, 0.216, 0.4587], ["Si", 0.4732, 0.4752, 0.4596], ["Si", 0.7793, 0.7793, 0.4557], ["Si", 0.129, 0.3661, 0.4152], ["Si", 0.3803, 0.1224, 0.4173], ["Si", 0.1347, 0.8692, 0.4162], ["Si", 0.3743, 0.6134, 0.4106], ["Si", 0.6286, 0.3718, 0.4178], ["Si", 0.8717, 0.1161, 0.4098], ["Si", 0.6265, 0.8803, 0.4139], ["Si", 0.8772, 0.623, 0.4141], ["Si", 0.0005, 0.2476, 0.3678], ["Si", 0.2527, 0.0009, 0.3693], ["Si", 0.0029, 0.7508, 0.3681], ["Si", 0.246, 0.4934, 0.366], ["Si", 0.501, 0.2501, 0.3691], ["Si", 0.7448, 0.9984, 0.3646], ["Si", 0.501, 0.7483, 0.3684], ["Si", 0.7479, 0.4987, 0.3689], ["Si", 0.125, 0.125, 0.3214], ["Si", 0.375, 0.375, 0.3214], ["Si", 0.125, 0.625, 0.3214], ["Si", 0.375, 0.875, 0.3214], ["Si", 0.625, 0.125, 0.3214], ["Si", 0.875, 0.375, 0.3214], ["Si", 0.625, 0.625, 0.3214], ["Si", 0.875, 0.875, 0.3214], ["Si", 0.0, 0.0, 0.2755], ["Si", 0.25, 0.25, 0.2755], ["Si", 0.0, 0.5, 0.2755], ["Si", 0.25, 0.75, 0.2755], ["Si", 0.5, 0.0, 0.2755], ["Si", 0.75, 0.25, 0.2755], ["Si", 0.5, 0.5, 0.2755], ["Si", 0.75, 0.75, 0.2755], ["Si", 0.125, 0.375, 0.2296], ["Si", 0.375, 0.125, 0.2296], ["Si", 0.125, 0.875, 0.2296], ["Si", 0.375, 0.625, 0.2296], ["Si", 0.625, 0.375, 0.2296], ["Si", 0.875, 0.125, 0.2296], ["Si", 0.625, 0.875, 0.2296], ["Si", 0.875, 0.625, 0.2296], ["Si", 0.0, 0.25, 0.1837], ["Si", 0.25, 0.0, 0.1837], ["Si", 0.0, 0.75, 0.1837], ["Si", 0.25, 0.5, 0.1837], ["Si", 0.5, 0.25, 0.1837], ["Si", 0.75, 0.0, 0.1837], ["Si", 0.5, 0.75, 0.1837], ["Si", 0.75, 0.5, 0.1837], ["Si", 0.125, 0.125, 0.1378], ["Si", 0.375, 0.375, 0.1378], ["Si", 0.125, 0.625, 0.1378], ["Si", 0.375, 0.875, 0.1378], ["Si", 0.625, 0.125, 0.1378], ["Si", 0.875, 0.375, 0.1378], ["Si", 0.625, 0.625, 0.1378], ["Si", 0.875, 0.875, 0.1378], ["Si", 0.9997, 0.0033, 0.0909], ["Si", 0.2479, 0.246, 0.0908], ["Si", 0.9993, 0.5054, 0.0933], ["Si", 0.2499, 0.748, 0.0915], ["Si", 0.4977, 0.9998, 0.0884], ["Si", 0.7518, 0.2496, 0.0925], ["Si", 0.4997, 0.5031, 0.0924], ["Si", 0.7386, 0.7629, 0.0904], ["Si", 0.1253, 0.3817, 0.0484], ["Si", 0.3635, 0.1151, 0.0413], ["Si", 0.1133, 0.8632, 0.0464], ["Si", 0.3836, 0.6322, 0.0446], ["Si", 0.6233, 0.3728, 0.0486], ["Si", 0.8807, 0.1369, 0.0445], ["Si", 0.6223, 0.888, 0.0357], ["Si", 0.8702, 0.6346, 0.0508], ["Si", 0.9783, 0.293, 0.0008], ["Si", 0.2549, 0.9536, 0.9986], ["Si", 0.9575, 0.7747, 0.9983], ["Si", 0.2773, 0.4816, 0.0059], ["Si", 0.4796, 0.2678, 0.0043], ["Si", 0.7754, 0.0116, 0.9932], ["Si", 0.4821, 0.7637, 0.9902], ["Si", 0.7616, 0.4954, 0.0084], ["N", 0.7938, 0.4503, 0.89], ["O", 0.728, 0.7374, 0.8681], ["Be", 0.4892, 0.5905, 0.7883], ["O", 0.3521, 0.6704, 0.7841], ["Hf", 0.6783, 0.1464, 0.5527], ["Hf", 0.4179, 0.1636, 0.9001], ["O", 0.694, 0.9901, 0.6815], ["O", 0.8685, 0.8934, 0.9876], ["N", 0.3247, 0.6012, 0.6808], ["O", 0.1197, 0.6524, 0.6235], ["Hf", 0.4154, 0.4418, 0.6504], ["Hf", 0.0584, 0.8355, 0.9001], ["N", 0.3091, 0.3572, 0.7071], ["Hf", 0.1126, 0.1157, 0.9137], ["Hf", 0.9332, 0.3723, 0.8513], ["O", 0.8793, 0.5262, 0.8075], ["Hf", 0.722, 0.6336, 0.5959], ["Hf", 0.6931, 0.2939, 0.9158], ["O", 0.0962, 0.2448, 0.8598], ["Hf", 0.196, 0.3843, 0.9084], ["N", 0.045, 0.4816, 0.8885], ["Hf", 0.9487, 0.1862, 0.6297], ["Hf", 0.3639, 0.3102, 0.5546], ["N", 0.3756, 0.1721, 0.7907], ["Hf", 0.4361, 0.9804, 0.7728], ["Hf", 0.6676, 0.8707, 0.8299], ["N", 0.7413, 0.5151, 0.5445], ["N", 0.6395, 0.1114, 0.4829], ["O", 0.1371, 0.4214, 0.771], ["Hf", 0.4759, 0.9143, 0.5747], ["Hf", 0.103, 0.0975, 0.5511], ["O", 0.8169, 0.3589, 0.7022], ["O", 0.8507, 0.5184, 0.6277], ["N", 0.9787, 0.9987, 0.8955], ["O", 0.4691, 0.0049, 0.9201], ["O", 0.4483, 0.0988, 0.7074], ["O", 0.6063, 0.0355, 0.7866], ["Hf", 0.7128, 0.1658, 0.8157], ["Be", 0.9251, 0.1881, 0.7664], ["O", 0.5454, 0.5745, 0.8374], ["O", 0.2519, 0.0284, 0.5889], ["O", 0.739, 0.7479, 0.6573], ["Be", 0.7951, 0.0433, 0.7128], ["N", 0.7785, 0.2568, 0.6049], ["Hf", 0.2156, 0.787, 0.8068], ["O", 0.6133, 0.5885, 0.7517], ["O", 0.2357, 0.2064, 0.515], ["O", 0.4635, 0.9698, 0.6399], ["O", 0.1775, 0.9679, 0.9507], ["O", 0.3583, 0.8533, 0.981], ["N", 0.1314, 0.1582, 0.6691], ["N", 0.5104, 0.8493, 0.7185], ["O", 0.724, 0.581, 0.9636], ["O", 0.4578, 0.9599, 0.5098], ["O", 0.6211, 0.3262, 0.7801], ["Hf", 0.8164, 0.9108, 0.629], ["Hf", 0.633, 0.6052, 0.9015], ["Be", 0.1916, 0.5729, 0.6561], ["O", 0.521, 0.2225, 0.561], ["Hf", 0.6771, 0.7411, 0.7223], ["O", 0.8931, 0.8672, 0.4827], ["Hf", 0.3117, 0.0986, 0.65], ["O", 0.7745, 0.808, 0.7755], ["Be", 0.6627, 0.596, 0.5097], ["N", 0.9885, 0.7154, 0.9461], ["O", 0.3871, 0.3826, 0.9967], ["N", 0.5809, 0.2264, 0.8641], ["O", 0.1131, 0.6801, 0.7608], ["N", 0.2243, 0.9114, 0.6744], ["O", 0.0427, 0.2534, 0.9523], ["Hf", 0.9337, 0.6849, 0.7847], ["O", 0.3037, 0.7212, 0.5076], ["O", 0.0249, 0.0712, 0.4932], ["Hf", 0.1504, 0.8316, 0.6108], ["O", 0.118, 0.6238, 0.4707], ["O", 0.2726, 0.2261, 0.936], ["N", 0.2265, 0.9555, 0.7774], ["O", 0.0698, 0.8761, 0.5523], ["N", 0.3773, 0.3721, 0.4851], ["Be", 0.5467, 0.9849, 0.6861], ["O", 0.2366, 0.7989, 0.876], ["Hf", 0.1304, 0.3197, 0.715], ["N", 0.8308, 0.7845, 0.5735], ["Hf", 0.266, 0.5353, 0.7475], ["O", 0.7653, 0.0899, 0.9453], ["N", 0.0698, 0.1666, 0.7573], ["O", 0.5356, 0.2288, 0.9548], ["Hf", 0.4558, 0.2758, 0.741], ["N", 0.0317, 0.2586, 0.5772], ["O", 0.5595, 0.4328, 0.9066], ["Be", 0.938, 0.8344, 0.5394], ["O", 0.2241, 0.5097, 0.9557], ["N", 0.3446, 0.7777, 0.601], ["O", 0.9425, 0.0336, 0.595], ["O", 0.2629, 0.0689, 0.8707], ["O", 0.4201, 0.4532, 0.7776], ["N", 0.3638, 0.4807, 0.584], ["Hf", 0.7671, 0.4537, 0.7578], ["N", 0.8721, 0.4006, 0.9832], ["Hf", 0.4093, 0.8503, 0.8965], ["Hf", 0.7094, 0.3803, 0.6494], ["Hf", 0.2041, 0.1325, 0.8094], ["O", 0.5708, 0.7418, 0.5694], ["O", 0.5242, 0.5661, 0.5014], ["O", 0.6988, 0.7375, 0.4999], ["Hf", 0.0885, 0.0177, 0.7116], ["O", 0.0298, 0.7806, 0.834], ["O", 0.9156, 0.0339, 0.6833], ["O", 0.9795, 0.8162, 0.6528], ["O", 0.9813, 0.4533, 0.504], ["Hf", 0.4037, 0.6424, 0.5543], ["N", 0.6658, 0.9667, 0.5748], ["O", 0.0905, 0.4925, 0.6823], ["O", 0.7989, 0.2582, 0.5089], ["O", 0.5918, 0.5257, 0.6345], ["N", 0.8548, 0.6171, 0.7249], ["O", 0.3361, 0.364, 0.8658], ["Hf", 0.4996, 0.3927, 0.8411], ["O", 0.5544, 0.3311, 0.6817], ["O", 0.3517, 0.2621, 0.6227], ["N", 0.4728, 0.8683, 0.8316], ["O", 0.8199, 0.0972, 0.759], ["O", 0.8607, 0.3004, 0.7902], ["N", 0.5096, 0.7232, 0.9345], ["Be", 0.7009, 0.829, 0.5479], ["Hf", 0.9549, 0.6297, 0.6662], ["Hf", 0.372, 0.7941, 0.6722], ["O", 0.8313, 0.2147, 0.8739], ["Hf", 0.9185, 0.5365, 0.9334], ["O", 0.7484, 0.0113, 0.8568], ["Hf", 0.876, 0.383, 0.5501], ["Be", 0.8387, 0.0631, 0.8961]]}, "definitions": "The barrier for holes is the channel's valence edge less the insulator's, and that for electrons is the insulator's conduction edge less the channel's. By our own rule, the glass's valence edge passes over one filled level for every 20 anions, which in oxides usually puts it 0.2 to 0.7 eV under the highest, and with nitrogen can put it further. Its conduction edge passes over up to as many empty levels that are spread over fewer than ten atoms.", "run_times": ["r²SCAN and HSE06 on the channel's crystal in our DFT code (8 atoms): 26 s on 16 vCPUs (Intel Xeon).", "melt, quench and vibrations of the glass with PET-MAD, 6 runs (108 atoms): 1,067 to 4,446 s each on 4 vCPUs (AMD EPYC, Intel Xeon).", "r²SCAN relaxation of the glass in our DFT code, 6 runs (108 atoms): 284 to 1,120 s each on 16 vCPUs (AMD EPYC, Intel Xeon).", "levels of the glass in our DFT code, once with HSE06 and twice with dielectric-dependent PBE0, 6 runs (108 atoms): 566 to 834 s each on 16 vCPUs (AMD EPYC, Intel Xeon).", "melt and quench of the insulator on the channel with PET-MAD, 10 runs (220 atoms): 476 to 1,952 s each on 16 vCPUs (AMD EPYC, Intel Xeon).", "r²SCAN relaxation of the stack in our DFT code, 10 runs (220 atoms): 134 to 892 s each on 16 vCPUs (AMD EPYC, Intel Xeon)."]}